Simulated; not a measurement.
{"formula": "CdSO4·H2O", "space_group": "P2_1/c", "property": "point defect", "of": {"defect": "Cl on O's site", "site": ["O", "4e", 0.2771, 0.098, 0.235]}, "method": {"name": "HSE06 supercell at one k-point, with the atoms held where r²SCAN left them after a search in PBEsol, and corrected for its size", "program": "VASP 6.6.1, with our DFT code for the band gap and the permittivities, and pydefect 0.10.1 for the correction"}, "notes": ["Only the nearest neighbours are listed, so longer bonds may be left out.", "The remaining notes are on the crystal's structure and ground state.", "The gap in r²SCAN is typically 20 to 30% too narrow, by our tests."], "caution": "Some of these results are doubtful; see the notes after them.", "structure": {"cell": {"a": 7.646, "b": 7.438, "c": 8.168, "beta": 122.5}, "sites": [["Cd", "4e", 0.2162, 0.2389, 0.4547], ["H", "4e", 0.2071, 0.5199, 0.6908], ["H", "4e", 0.4267, 0.0696, 0.3003], ["S", "4e", 0.2562, 0.6185, 0.2425], ["O", "4e", 0.1135, 0.7356, 0.6148], ["O", "4e", 0.1328, -0.0001, 0.7885], ["O", "4e", 0.2771, 0.098, 0.235], ["O", "4e", 0.3302, 0.5142, 0.1349], ["O", "4e", 0.4351, 0.6979, 0.4161]], "relaxed_in": "r²SCAN", "starting_structure": "a calculated one from the Materials Project"}, "values": {"host_band_gap_eV": 5.62, "stable_charges": [1, -1], "transition_levels": [{"charges": "+1/-1", "above_valence_band_eV": 3.88, "below_conduction_band_eV": 1.75}]}, "ground_state": {"method": "r²SCAN", "program": "our DFT code", "energy_above_hull_meV_per_atom": 0, "magnetic_order": "none"}, "notes_on_the_results": {"notes": ["Charges from +1 to −1 were calculated, in a supercell of 108 atoms whose images lie 10.6 Å apart. There, at one mean-value k-point, away from Γ, VASP relaxed 13 defect structures with PBEsol, and then, with r²SCAN, the best at each charge that the defect held. A relaxation stops, often at its first step in the second functional, once it is predicted to gain under 4 meV more in the first or 8 meV in the second, and that gain is counted. One that runs out of steps may have up to 50 meV left. The size correction (after Kumagai and Oba) uses a static permittivity of 6.5 to 7.8 by axis. Of three sites it is on the one that is lowest at a charge of +1, by 0.60 and 0.68 eV in PBEsol. Its other charges were started only there, and on another site its levels may differ. Of the five sites that O has, only three were calculated.", "VASP then ran HSE06 on four of the defect's structures and on the perfect cell, with the atoms held. Those are the states that were stable in r²SCAN or might become so, and the hybrid hasn't tested any other charge. The valence-band top is the perfect cell's highest level, moved by r²SCAN's step from its k-point to the true top, and the gap of 5.6 eV is HSE06's by our DFT code.", "As the Fermi level rises through the gap, the defect's charge goes from +1 to −1. (+1/−1) lies 3.88 eV above the valence-band top and 1.75 eV below the conduction-band bottom. It takes more than one electron at once (negative U), and there the charge 0 lies 1.61 eV higher by a hydrogen-like estimate.", "Counting from the valence-band top, the study from r²SCAN's energies, in the same gap, has (+1/−1) at 3.77 eV.", "At a charge of +1, it has 2 H at 1.84 Å and 2 Cd at 2.58 to 2.61 Å, where O had 2 H at 0.99 Å and 2 Cd at 2.33 to 2.41 Å, and 2 H atoms have moved 0.7 to 0.9 Å away from the defect's site. At a charge of −1, it has 2 H at 2.39 to 2.89 Å and 2 Cd at 2.40 to 2.47 Å, where O had 2 H at 0.99 Å and 2 Cd at 2.33 to 2.41 Å, and lies 0.3 Å off the site, and one H atom has moved 2.4 Å away from the defect's site.", "At a charge of −1 the extra electrons spread widely from each of the search's usual starting structures that settled in PBEsol, whose conduction band lies too low. So four distorted starting structures were relaxed again at a k-point where that band lies 0.55 eV higher. The lowest structure that kept those electrons localised was relaxed in r²SCAN at the usual k-point, and kept them there too.", "HSE06 often makes so wide a gap too narrow, by a few tenths of an eV or, in the widest, by over 2 eV, so levels may lie further from one edge or both than is given, and one just inside the true gap may be missed."], "on_the_method": {"known_error": "Twenty donors' levels were 0.13 eV from measured ones on average, but the eight deeper than 0.1 eV were 0.3 off and the worst 1.2."}}, "run_times": {"this_property": ["Our DFT code, r²SCAN single point (36 atoms, 3×3×3 k-mesh): 8 s on 4 vCPUs (AMD EPYC).", "Our DFT code, HSE06 single point (36 atoms, 20 k-points): 95 s on 16 vCPUs (AMD EPYC).", "Our DFT code, r²SCAN single point with band energies (36 atoms, 48 k-points, bands at 4 k-points): 8 s on 16 vCPUs (AMD EPYC).", "Our DFT code, r²SCAN DFPT Γ-point phonons, permittivity and Born charges with their ground state (36 atoms, 3×3×3 k-mesh, further k-points of its own for the field's response): 82 s on 16 vCPUs (AMD EPYC).", "pydefect, finite-size charge corrections, 21 runs: 2 to 6 s each on 4 vCPUs, summing to 52 s.", "Its runs, timed or not, include those on the perfect crystal, and the semilocal search for the defect's structures."]}}